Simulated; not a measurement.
{"material": "TiPt₈ on GaN(10-10)", "family": "contacts to nitride semiconductors", "design": {"semiconductor": "GaN", "face": "(10-10)", "contact": "TiPt8"}, "name": "TiPt₈ on GaN(10-10)", "semiconductor": "GaN", "semiconductor_face": "(10-10)", "contact": "TiPt8", "contact_structure": "relaxed from COD 1522696", "contact_space_group": "I4/mmm", "spin": "none, so any magnetic order is left out", "terminating_element": null, "segregated_element": null, "method": "Periodic cells of alternating semiconductor and contact, each with two interfaces and its own orientation of the contact, which takes the strain. The learned potential PET-MAD chose each cell's endings and arrangement. Our DFT code then relaxed all but the semiconductor's middle in r²SCAN (PAW, 480 eV). A barrier joins r²SCAN's Fermi level to the bulk's HSE06 band edges through the electrostatic potential in that middle, with spin–orbit coupling in the valence edge. It and the interface energy are means of the cell's two interfaces. The interface energy is against the bulk semiconductor and the strained contact, whose strain energy is the learned potential's, at the chemical potentials given, which are in the middle of any range that is left free, and against the pure element for any added atoms. That with no reservoir has each cell at the potentials that favour it least, of those that the two crystals allow. A relaxation has settled once its forces are under 0.12 eV/Å and the next step promises under 0.03 eV, or once they are under 0.35 eV/Å and two steps have gained under 0.03 eV.", "check_against_measurements": {"summary": "This method failed its comparison with measurements on such contacts. Against published electron barriers of 13 contacts on GaN and AlN, it was 1.16 eV off (root mean square), though studies of n-type and p-type layers differ by more than that among themselves. Within one study, the difference between two contacts was 1.00 eV off, which is worse than the 0.42 eV of predicting none. AlGaN₂, BN, most compounds and interface energies are unchecked. That comparison came before the search was made to favour stoichiometric faces, and a rerun of most of its cases was still worse than predicting none. The calculated gaps of GaN and AlN are 3.15 and 5.61 eV, against a measured 3.43 (Liu et al., MRS Proceedings) and 6.02 (Physical Review B 82, 075208, 2010). So these values are this method's, and aren't known to be a real contact's.", "properties": {}}, "notes": ["with one cell, the barrier is that of the arrangement found, and another search could give a different one", "every interface is clean and at 0 K; the search lets the outer 3 to 4 Å of each crystal mix, which for a reactive metal can take up most or all of the contact, as that may be only 11 Å thick", "the search is short and can miss the lowest arrangement, and the barriers have no image lowering or band bending", "the k-mesh is shifted to leave out the zone's centre, so states at a band's very edge aren't sampled; a negative barrier means that the Fermi level lies in the band, and its size is rough", "VASP supplied the band edges' small steps from the k-mesh to the true extrema, and the spin–orbit shift", "in choosing the cells, any more or less N than a stoichiometric face has was priced at whichever end of the semiconductor's range of chemical potentials favours it least"], "electron_barrier_eV": 1.07, "hole_barrier_eV": 2.09, "hse06_band_gap_eV": 3.15, "interface_energy_J_per_m2": 1.21, "interface_energy_with_no_reservoir_J_per_m2": 2.34, "values_are": "means over the cells", "cells_without_a_result": 0, "barrier_standard_error_eV": 0.27, "barrier_standard_error_is": "from the 0.27 eV by which such a contact's cells usually scatter", "chemical_potentials_against_the_elements_eV": {"Ga": -0.65, "N": -0.65, "Ti": -2.2, "Pt": -0.28}, "cells": [{"contact_face": "(211)", "contact_strains_percent": [3.9, -5.3], "area_angstrom2": 49.7, "formula": "Ga49N48Pt33Ti7", "electron_barrier_eV": 1.07, "hole_barrier_eV": 2.09, "interface_energy_J_per_m2": 1.21, "rough_electron_barriers_at_the_semiconductors_upper_and_lower_faces_from_the_field_in_its_middle_eV": [1.17, 0.96], "k_mesh": [4, 4, 1], "largest_force_eV_per_angstrom": 0.081, "relaxation_settled": true, "thickest_mixed_layer_angstrom": 1.1, "contact_atoms": 40, "contact_atoms_over_3.6_angstrom_from_the_semiconductors": 23, "structure_from_the_learned_potential": {"lattice_angstrom": [[3.188, 5.194, 0.0], [-6.377, 5.194, 0.0], [1.197, -3.033, 35.295]], "species": ["Pt", "Ti", "Pt", "Pt", "Pt", "Pt", "Pt", "Pt", "Pt", "Pt", "Ti", "Pt", "Ti", "Ti", "N", "Ga", "Ga", "N", "Ga", "N", "N", "Ga", "Ga", "Ga", "N", "N", "Ga", "N", "N", "Ga", "N", "Ga", "N", "N", "N", "Ga", "Ga", "Ga", "Ga", "N", "Ga", "N", "Ga", "N", "Ga", "N", "Ga", "N", "Ga", "N", "Ga", "N", "Ga", "N", "Ga", "N", "Ga", "N", "Ga", "N", "Ga", "N", "Ga", "N", "Ga", "N", "Ga", "N", "Ga", "N", "Ga", "N", "Ga", "N", "Ga", "N", "Ga", "N", "Ga", "N", "Ga", "N", "Ga", "N", "Ga", "N", "Ga", "Ga", "Ga", "N", "N", "N", "N", "Ga", "Ga", "N", "Ga", "N", "Ga", "N", "N", "Ga", "N", "Ga", "Ga", "N", "N", "Ga", "Ga", "N", "Ti", "Pt", "Pt", "Pt", "Pt", "Ga", "Pt", "Pt", "Pt", "Pt", "Pt", "Ti", "Pt", "Pt", "Pt", "Pt", "Pt", "Pt", "Pt", "Ti", "Pt", "Pt", "Pt", "Pt", "Pt", "Pt", "Pt"], "cartesian_positions_angstrom": [[1.976, 3.562, -15.267], [-0.168, 5.35, -15.241], [-2.211, 7.033, -15.092], [-0.905, 0.889, -14.487], [-3.008, 2.71, -14.145], [-2.022, 9.486, -13.917], [-0.062, 3.281, -13.492], [-4.129, 6.766, -13.23], [-2.165, 5.046, -12.942], [0.331, 5.769, -12.329], [-1.66, 7.601, -12.297], [-0.05, 0.735, -12.021], [1.898, 3.627, -11.992], [-1.717, 2.766, -11.797], [-1.596, 8.358, -10.349], [-4.828, 5.194, -10.256], [-1.55, 5.222, -10.254], [1.609, 3.35, -10.099], [1.597, 5.356, -9.981], [-1.588, 3.258, -9.967], [-3.206, 5.814, -9.318], [-3.173, 7.773, -9.266], [-0.068, 7.803, -9.185], [0.058, 2.614, -9.153], [-0.054, 5.862, -9.122], [0.058, 0.672, -9.077], [-3.193, 5.203, -7.408], [-3.176, 8.4, -7.412], [-3.214, 3.249, -7.372], [-0.016, 5.19, -7.305], [0.016, 3.246, -7.33], [-3.173, 10.363, -7.291], [-1.619, 5.832, -6.442], [-4.76, 5.827, -6.432], [1.593, 5.833, -6.425], [-1.599, 2.599, -6.444], [-4.768, 7.781, -6.433], [-1.601, 7.785, -6.434], [-1.602, 5.194, -4.592], [-1.598, 3.239, -4.609], [-4.774, 5.192, -4.587], [-1.598, 8.43, -4.607], [1.594, 5.194, -4.581], [1.6, 3.238, -4.605], [-3.188, 2.599, -3.682], [0.0, 5.836, -3.682], [-3.188, 7.792, -3.682], [-3.188, 5.836, -3.682], [0.0, 2.599, -3.682], [0.0, 0.642, -3.682], [0.0, 5.196, -1.841], [0.0, 3.239, -1.841], [-3.188, 5.196, -1.841], [-3.188, 3.239, -1.841], [0.0, 0.002, -1.841], [-3.188, 8.433, -1.841], [-1.594, 2.599, -0.92], [1.594, 5.836, -0.92], [-1.594, 7.792, -0.92], [-1.594, 5.836, -0.92], [1.594, 2.599, -0.92], [-4.783, 5.836, -0.92], [1.594, 5.196, 0.92], [1.594, 3.239, 0.92], [-1.594, 5.196, 0.92], [-1.594, 3.239, 0.92], [-4.783, 5.196, 0.92], [-1.594, 8.433, 0.92], [0.0, 2.599, 1.841], [0.0, 0.642, 1.841], [-3.188, 2.599, 1.841], [0.0, 5.836, 1.841], [-3.188, 7.792, 1.841], [-3.188, 5.836, 1.841], [0.0, 0.002, 3.682], [-3.188, 8.433, 3.682], [0.0, 5.196, 3.682], [0.0, 3.239, 3.682], [-3.188, 5.196, 3.682], [-3.188, 3.239, 3.682], [1.599, 2.598, 4.587], [-4.78, 5.835, 4.6], [-1.595, 2.598, 4.587], [1.59, 5.836, 4.602], [-1.597, 7.792, 4.597], [-1.593, 5.836, 4.608], [-4.771, 5.193, 6.431], [1.581, 5.201, 6.438], [-1.589, 5.2, 6.449], [-1.597, 3.243, 6.425], [1.607, 3.244, 6.426], [-1.607, 8.433, 6.447], [0.002, 0.644, 7.33], [0.01, 2.607, 7.305], [-0.004, 7.796, 7.332], [-3.183, 5.832, 7.372], [-3.198, 7.775, 7.366], [-0.006, 5.847, 7.394], [-3.163, 10.336, 9.126], [0.032, 3.311, 9.112], [-3.183, 3.262, 9.167], [-3.176, 5.225, 9.237], [-3.231, 8.392, 9.24], [0.013, 5.251, 9.272], [-1.535, 2.697, 10.003], [-4.816, 5.804, 10.082], [1.674, 5.881, 10.081], [1.514, 2.587, 10.168], [-1.574, 7.86, 10.185], [-1.598, 5.893, 10.204], [-0.818, 0.781, 11.872], [-4.842, 4.585, 11.885], [-1.948, 5.44, 12.226], [-2.514, 2.895, 12.267], [0.307, 3.095, 12.36], [-4.07, 6.79, 12.976], [-3.78, 9.241, 13.538], [0.494, 5.764, 13.566], [-1.574, 7.629, 13.647], [-4.126, 4.82, 14.606], [-0.055, 1.312, 14.532], [-2.027, 3.063, 14.739], [0.485, 3.774, 15.437], [-1.623, 5.498, 15.417], [-3.686, 7.291, 15.555], [1.069, 6.247, 16.384], [-0.971, 8.032, 16.437], [-3.121, 9.757, 16.431], [-1.628, 3.545, 17.341], [-3.696, 5.263, 17.347], [0.598, 1.843, 17.353], [-1.082, 5.999, 18.24], [-3.252, 7.714, 18.225], [1.054, 4.308, 18.337], [-3.703, 3.227, 19.218], [-5.766, 5.083, 19.122], [-1.535, 1.576, 19.239]]}, "structure_relaxed_in_r2scan": {"lattice_angstrom": [[3.188, 5.194, 0.0], [-6.377, 5.194, 0.0], [1.207, -3.017, 35.264]], "species": ["Pt", "Ti", "Pt", "Pt", "Pt", "Pt", "Pt", "Pt", "Pt", "Pt", "Ti", "Pt", "Ti", "Ti", "N", "Ga", "Ga", "N", "Ga", "N", "N", "Ga", "Ga", "Ga", "N", "N", "Ga", "N", "N", "Ga", "N", "Ga", "N", "N", "N", "Ga", "Ga", "Ga", "Ga", "N", "Ga", "N", "Ga", "N", "Ga", "N", "Ga", "N", "Ga", "N", "Ga", "N", "Ga", "N", "Ga", "N", "Ga", "N", "Ga", "N", "Ga", "N", "Ga", "N", "Ga", "N", "Ga", "N", "Ga", "N", "Ga", "N", "Ga", "N", "Ga", "N", "Ga", "N", "Ga", "N", "Ga", "N", "Ga", "N", "Ga", "N", "Ga", "Ga", "Ga", "N", "N", "N", "N", "Ga", "Ga", "N", "Ga", "N", "Ga", "N", "N", "Ga", "N", "Ga", "Ga", "N", "N", "Ga", "Ga", "N", "Ti", "Pt", "Pt", "Pt", "Pt", "Ga", "Pt", "Pt", "Pt", "Pt", "Pt", "Ti", "Pt", "Pt", "Pt", "Pt", "Pt", "Pt", "Pt", "Ti", "Pt", "Pt", "Pt", "Pt", "Pt", "Pt", "Pt"], "cartesian_positions_angstrom": [[2.002, 3.537, -15.256], [-0.136, 5.352, -15.275], [-2.152, 7.006, -15.046], [-0.912, 0.898, -14.502], [-2.974, 2.808, -14.084], [-2.048, 9.478, -13.947], [-0.056, 3.288, -13.523], [-4.145, 6.726, -13.296], [-2.106, 5.133, -12.836], [0.417, 5.765, -12.359], [-1.635, 7.667, -12.277], [-0.01, 0.751, -12.042], [1.904, 3.577, -12.005], [-1.702, 2.792, -11.797], [-1.588, 8.372, -10.328], [-4.847, 5.212, -10.242], [-1.576, 5.226, -10.269], [1.62, 3.343, -10.103], [1.597, 5.362, -10.031], [-1.587, 3.26, -9.958], [-3.215, 5.82, -9.299], [-3.171, 7.776, -9.262], [-0.065, 7.796, -9.184], [0.063, 2.617, -9.157], [-0.06, 5.856, -9.144], [0.035, 0.679, -9.071], [-3.198, 5.204, -7.408], [-3.178, 8.41, -7.398], [-3.214, 3.249, -7.363], [-0.019, 5.194, -7.325], [0.015, 3.25, -7.326], [-3.181, 10.37, -7.297], [-1.621, 5.834, -6.443], [-4.764, 5.83, -6.428], [1.584, 5.837, -6.424], [-1.598, 2.6, -6.447], [-4.771, 7.783, -6.435], [-1.602, 7.785, -6.434], [-1.601, 5.194, -4.599], [-1.597, 3.239, -4.606], [-4.775, 5.193, -4.591], [-1.597, 8.431, -4.601], [1.592, 5.195, -4.588], [1.6, 3.239, -4.602], [-3.188, 2.599, -3.682], [0.0, 5.836, -3.682], [-3.188, 7.792, -3.682], [-3.188, 5.836, -3.682], [0.0, 2.599, -3.682], [0.0, 0.642, -3.682], [0.0, 5.196, -1.841], [0.0, 3.239, -1.841], [-3.188, 5.196, -1.841], [-3.188, 3.239, -1.841], [0.0, 0.002, -1.841], [-3.188, 8.433, -1.841], [-1.594, 2.599, -0.92], [1.594, 5.836, -0.92], [-1.594, 7.792, -0.92], [-1.594, 5.836, -0.92], [1.594, 2.599, -0.92], [-4.783, 5.836, -0.92], [1.594, 5.196, 0.92], [1.594, 3.239, 0.92], [-1.594, 5.196, 0.92], [-1.594, 3.239, 0.92], [-4.783, 5.196, 0.92], [-1.594, 8.433, 0.92], [0.0, 2.599, 1.841], [0.0, 0.642, 1.841], [-3.188, 2.599, 1.841], [0.0, 5.836, 1.841], [-3.188, 7.792, 1.841], [-3.188, 5.836, 1.841], [0.0, 0.002, 3.682], [-3.188, 8.433, 3.682], [0.0, 5.196, 3.682], [0.0, 3.239, 3.682], [-3.188, 5.196, 3.682], [-3.188, 3.239, 3.682], [1.598, 2.598, 4.592], [-4.78, 5.836, 4.595], [-1.596, 2.598, 4.59], [1.59, 5.836, 4.599], [-1.598, 7.791, 4.602], [-1.593, 5.836, 4.605], [-4.774, 5.191, 6.432], [1.58, 5.199, 6.442], [-1.589, 5.198, 6.452], [-1.598, 3.242, 6.423], [1.606, 3.242, 6.426], [-1.611, 8.432, 6.448], [0.0, 0.646, 7.323], [0.009, 2.608, 7.31], [-0.006, 7.793, 7.335], [-3.184, 5.827, 7.368], [-3.201, 7.771, 7.375], [-0.006, 5.845, 7.393], [-3.162, 10.329, 9.127], [0.028, 3.311, 9.112], [-3.183, 3.261, 9.162], [-3.176, 5.226, 9.244], [-3.24, 8.39, 9.242], [0.003, 5.252, 9.285], [-1.535, 2.681, 9.994], [-4.817, 5.8, 10.075], [1.676, 5.874, 10.068], [1.501, 2.57, 10.179], [-1.582, 7.862, 10.19], [-1.61, 5.904, 10.202], [-0.81, 0.768, 11.872], [-4.798, 4.564, 11.9], [-1.984, 5.454, 12.267], [-2.468, 2.889, 12.238], [0.334, 3.084, 12.376], [-4.06, 6.799, 13.006], [-3.751, 9.247, 13.546], [0.48, 5.731, 13.479], [-1.511, 7.647, 13.652], [-4.173, 4.857, 14.62], [-0.11, 1.325, 14.527], [-2.07, 3.046, 14.738], [0.462, 3.786, 15.409], [-1.63, 5.491, 15.34], [-3.663, 7.317, 15.557], [1.044, 6.236, 16.354], [-0.983, 8.043, 16.406], [-3.135, 9.771, 16.43], [-1.624, 3.555, 17.288], [-3.68, 5.279, 17.304], [0.616, 1.859, 17.329], [-1.067, 5.983, 18.238], [-3.21, 7.706, 18.201], [1.102, 4.329, 18.342], [-3.682, 3.214, 19.171], [-5.736, 5.092, 19.091], [-1.494, 1.6, 19.196]]}}], "notes_on_the_results": {"notes": ["the search could add or remove atoms at the chemical potentials given, as if from a reservoir, and the interface energy includes what that gained; had the two crystals been their only source, with pure elements left over, the same cells would give 2.34 J/m², or less if those elements reacted in turn"]}, "run_times": ["structure search with the learned potential PET-MAD (137 atoms): 732 s on 16 vCPUs (AMD EPYC).", "r²SCAN relaxation in our DFT code (137 atoms): 179 s on 16 vCPUs (AMD EPYC).", "r²SCAN single point in our DFT code (137 atoms): 493 s on 16 vCPUs (AMD EPYC)."]}